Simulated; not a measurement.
{"material": "amorphous Sb₃₉Ge₂₂Se₃₉", "family": "selector and phase-change alloys", "design": {"base": "Ge", "second": "Sb", "second_percent": 39, "third": "Se", "third_percent": 39, "fourth": null, "fourth_percent": 0}, "nominal_atomic_percent": {"Ge": 22.0, "Sb": 39.0, "Se": 39.0}, "method": "One cell of this glass, which learned potentials quenched from the melt and DFT then relaxed. One cell's values scatter about the glass's. The melts were cooled under a load, which was chosen to bring six trial glasses near their measured densities. So fast a quench leaves more disorder than a real glass has, and the composition may really crystallise or unmix. VASP then calculated the cells in r²SCAN+rVV10 at one k-point, without spin. A cell counts as relaxed if no force is over 0.15 eV/Å. A learned potential proposes how the ions follow a strain or a field, and directions in which it slides are pinned. That can leave one cell's modulus a fifth too high. The moduli are Voigt's averages, an upper bound. Neighbours are counted within 0.4 Å of the sum of their covalent radii but not across four-membered rings, and their means are over the atoms. The mean bond length averages each kind of bond's median. The formation energy is from the elements' crystals and molecules, whose runs had their own cutoff and k-meshes, with no correction. The electrons' responses are plain r²SCAN's. The spectrum is of independent electrons on a finer mesh, with the empty bands raised by HSE06's shift. Tauc's line is fitted where α is 100,000 to 400,000 per cm. The index is at 1550 nm, from that spectrum alone. The index leaves out the defects' absorption, below the Tauc gap or under 0.25 eV in r²SCAN. A nearly gapless cell's index can be a fifth from the others'.", "check_against_measurements": {"summary": "Against measurements on chalcogenide films and glasses, this method's mean error, and its root-mean-square error in a change, were: density 3% low and 4% (32 cases, and 1 with no value); Young's modulus 14% low and 20% (32 cases); index 7% high and 11% (18 cases); dielectric constant κ 4% high and 24% (8 cases, and 2 with no value); Tauc gap 22% low and 29% (27 cases). Over amorphous materials of all sorts, they were 1% high and 2% for 50 bond lengths, and 1% high and 13% for 53 coordination numbers. Between like materials the Tauc gap did no better than predicting no change. There were too few cases to judge dielectric constant κ. No formation energy or thermal conductivity was compared.", "properties": {"density": {"bar": "met", "least_change_taken_as_resolved": "10%"}, "Young's modulus": {"bar": "missed, with an error in a change of 20%, against a bar of 13% and 44% for predicting no change", "least_change_taken_as_resolved": "22%"}, "refractive index": {"bar": "missed, with an error in a change of 11%, against a bar of 3.5% and 22% for predicting no change", "least_change_taken_as_resolved": "13%"}, "mean bond length": {"bar": "missed, with an error in a change of 2.7% among films, against a bar of 2% and 22% for predicting no change", "least_change_taken_as_resolved": "4%"}, "mean coordination number": {"bar": "missed, with an error in a change of 13% (15% among films), against a bar of 10% and 69% for predicting no change", "least_change_taken_as_resolved": "17%"}}, "failed": {"Tauc gap, between like materials": "an error in a change of 29%, against a bar of 9% and 24% for predicting no change"}}, "atoms_in_the_cell": {"Ge": 22, "Sb": 40, "Se": 40}, "density_g_per_cm3": 5.207, "youngs_modulus_gpa": 25.071, "mean_coordination": 2.863, "mean_bond_length_angstrom": 2.632, "formation_energy_ev_per_atom": -0.061, "bulk_modulus_gpa": 17.059, "shear_modulus_gpa": 9.988, "failures": [], "structure_from_the_learned_potential": {"cubic_cell_side_angstrom": 14.44, "positions_angstrom": {"Ge": [[11.238, 11.199, 4.531], [4.283, 7.201, 2.985], [7.313, 13.094, 9.705], [7.769, 11.744, 4.092], [9.796, 10.64, 11.537], [7.639, 1.036, 1.784], [8.155, 7.309, 11.668], [7.759, 10.91, 13.049], [13.482, 11.741, 11.244], [0.577, 7.765, 3.034], [10.585, 5.264, 12.969], [10.449, 14.423, 10.496], [7.237, 8.119, 4.297], [7.367, 0.766, 4.26], [9.191, 7.04, 5.377], [8.647, 0.302, 12.715], [11.282, 12.539, 12.046], [8.71, 9.846, 7.377], [10.037, 3.401, 5.019], [9.171, 11.516, 9.236], [12.683, 11.762, 7.477], [8.679, 6.088, 7.603]], "Sb": [[11.562, 8.247, 2.026], [11.37, 2.885, 7.303], [0.343, 13.632, 0.2], [1.439, 2.946, 8.438], [1.739, 6.528, 6.068], [5.969, 10.507, 0.778], [11.894, 1.614, 13.566], [1.223, 8.145, 8.921], [1.467, 5.008, 12.537], [3.089, 8.914, 6.789], [1.148, 0.11, 6.194], [3.698, 0.163, 8.881], [0.002, 5.456, 8.364], [3.283, 4.188, 10.21], [4.487, 5.548, 7.923], [1.96, 13.789, 2.573], [5.263, 1.684, 7.039], [8.075, 3.478, 0.84], [12.206, 7.418, 12.661], [3.658, 7.801, 10.402], [3.841, 10.646, 11.009], [11.058, 5.495, 8.68], [1.538, 10.265, 2.914], [3.422, 1.523, 13.201], [7.607, 8.273, 1.622], [6.981, 4.252, 8.591], [1.02, 13.451, 10.526], [5.059, 1.943, 10.796], [0.165, 2.066, 0.008], [0.983, 10.571, 5.758], [13.879, 13.754, 4.006], [10.968, 3.789, 0.727], [11.51, 13.362, 0.179], [13.254, 2.1, 3.46], [9.785, 3.879, 10.746], [3.246, 3.536, 6.254], [4.459, 2.857, 2.128], [2.251, 10.22, 13.41], [12.072, 2.102, 10.653], [10.451, 8.202, 10.527]], "Se": [[14.14, 10.204, 12.964], [4.091, 9.551, 3.246], [8.748, 13.668, 0.595], [5.082, 0.401, 4.774], [13.704, 6.982, 1.228], [5.552, 6.694, 1.078], [1.068, 2.06, 11.974], [2.259, 5.977, 2.966], [5.333, 0.647, 1.074], [10.822, 9.159, 14.179], [6.717, 13.061, 12.075], [6.839, 10.154, 5.71], [2.724, 12.518, 5.902], [6.5, 9.014, 12.136], [7.687, 2.989, 5.157], [2.123, 1.96, 2.936], [9.465, 10.758, 2.827], [7.586, 8.062, 8.453], [13.825, 5.346, 10.993], [8.532, 6.204, 13.755], [7.548, 2.477, 12.962], [10.707, 1.616, 3.577], [2.347, 12.979, 13.058], [13.949, 13.857, 8.133], [8.619, 13.505, 5.421], [5.422, 12.65, 8.423], [10.622, 8.937, 6.162], [13.914, 7.465, 5.14], [6.012, 12.336, 2.674], [10.321, 5.568, 3.876], [1.931, 11.286, 9.394], [2.654, 7.395, 12.778], [12.882, 10.299, 9.437], [13.564, 3.17, 5.903], [12.846, 10.39, 2.85], [10.656, 13.14, 8.269], [5.593, 6.489, 4.872], [3.937, 3.898, 14.202], [6.722, 5.52, 10.879], [8.277, 0.832, 9.585]]}}, "structure_relaxed_by_dft": {"cubic_cell_side_angstrom": 14.534, "positions_angstrom": {"Ge": [[11.227, 10.819, 4.713], [4.344, 7.179, 2.815], [7.345, 13.191, 10.031], [7.715, 11.713, 4.096], [9.772, 10.899, 11.657], [7.765, 1.053, 1.915], [8.222, 7.405, 11.617], [7.744, 10.915, 13.156], [13.446, 11.909, 11.448], [0.703, 7.597, 2.788], [10.674, 5.342, 12.995], [10.761, 0.003, 10.403], [7.211, 8.154, 4.344], [7.366, 0.716, 4.368], [9.228, 7.013, 5.151], [8.673, 0.146, 12.906], [11.25, 12.789, 12.269], [9.043, 10.033, 7.092], [10.056, 3.649, 4.997], [8.983, 11.484, 9.336], [12.593, 11.902, 7.567], [8.929, 6.196, 7.465]], "Sb": [[11.832, 8.305, 2.01], [11.394, 2.835, 7.528], [0.246, 13.644, 0.31], [1.482, 3.198, 8.637], [1.848, 6.473, 5.865], [5.991, 10.435, 0.789], [11.707, 1.625, 13.546], [1.036, 8.238, 9.46], [1.501, 5.106, 12.74], [2.73, 8.89, 7.161], [1.167, 0.062, 6.377], [3.686, 0.223, 9.039], [0.26, 5.776, 8.154], [3.415, 4.357, 10.365], [4.635, 5.621, 8.002], [1.984, 14.068, 2.629], [5.343, 1.614, 7.166], [8.178, 3.496, 0.868], [12.258, 7.528, 12.725], [3.588, 7.877, 10.704], [3.799, 10.765, 11.171], [11.282, 5.517, 8.64], [1.477, 10.161, 2.951], [3.54, 1.556, 13.327], [7.751, 8.302, 1.683], [7.21, 4.372, 8.405], [0.913, 13.567, 10.692], [5.071, 2.03, 10.912], [14.448, 1.971, 14.481], [0.855, 10.554, 5.781], [14.02, 14.05, 4.103], [11.065, 3.848, 0.706], [11.471, 13.611, 0.385], [13.249, 2.295, 3.702], [10.037, 3.907, 10.749], [3.344, 3.534, 6.438], [4.596, 2.927, 2.102], [2.188, 10.376, 13.557], [12.369, 2.21, 10.269], [10.523, 8.505, 10.628]], "Se": [[14.184, 10.257, 13.044], [4.057, 9.505, 3.179], [8.796, 13.672, 0.817], [5.053, 0.343, 4.883], [13.926, 7.209, 0.857], [5.734, 6.739, 0.98], [1.143, 2.093, 12.181], [2.387, 5.951, 2.328], [5.462, 0.689, 1.134], [10.862, 9.19, 14.317], [6.595, 13.048, 12.353], [6.744, 10.179, 5.695], [2.617, 12.482, 5.949], [6.52, 9.098, 12.039], [7.687, 2.92, 5.222], [2.133, 2.142, 2.624], [9.46, 10.668, 2.91], [7.904, 8.201, 8.302], [13.964, 5.433, 11.323], [8.545, 6.226, 13.713], [7.719, 2.405, 13.108], [10.77, 1.61, 3.779], [2.248, 13.068, 13.199], [13.962, 13.943, 8.251], [8.642, 13.481, 5.397], [5.466, 12.858, 8.666], [11.072, 8.446, 5.729], [14.083, 7.071, 4.777], [6.044, 12.351, 2.565], [9.74, 5.578, 3.336], [1.853, 11.377, 9.586], [2.76, 7.439, 13.117], [12.854, 10.5, 9.575], [13.63, 3.081, 6.19], [12.938, 10.528, 2.852], [10.522, 13.203, 8.366], [5.572, 6.461, 4.769], [4.223, 3.908, 14.229], [6.953, 5.505, 10.791], [8.43, 0.837, 10.055]]}}, "run_times": ["melt and quench on a learned NEP in LAMMPS, and an anneal on PET-MAD-S 1.6, 6 runs (98 to 102 atoms): 1,105 to 1,351 s each on 4 vCPUs (AMD EPYC).", "r²SCAN+rVV10 relaxation in VASP, 6 runs (98 to 102 atoms): 375 to 1,826 s each on 16 vCPUs (AMD EPYC, Intel Xeon).", "r²SCAN response to a field in VASP, 3 runs (98 to 102 atoms): 2,916 to 3,822 s each on 16 vCPUs (AMD EPYC).", "r²SCAN+rVV10 force constants in VASP, 2 runs (98 atoms): 388 to 588 s each on 16 vCPUs (AMD EPYC, Intel Xeon).", "r²SCAN+rVV10 elastic constants in VASP, 6 runs (98 to 102 atoms): 631 to 1,219 s each on 16 vCPUs (AMD EPYC, Intel Xeon).", "HSE06 levels in VASP, 4 runs (98 to 102 atoms): 154 to 420 s each on 16 vCPUs (AMD EPYC, Intel Xeon).", "r²SCAN optical spectrum in VASP, 4 runs (98 to 102 atoms): 313 to 757 s each on 16 vCPUs (AMD EPYC, Intel Xeon).", "r²SCAN response to a field in VASP, with no result: 4,771 s on 16 vCPUs (AMD EPYC)."]}